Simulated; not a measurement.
{"formula": "Na2Ti3O7", "space_group": "P2_1/m", "property": "an insulator's band gap by Slater's half-occupation idea, a semilocal stand-in for GW", "method": {"name": "the DFT-1/2 method, starting from the crystal as relaxed in r²SCAN", "program": "VASP 6.6.1; Quantum ESPRESSO 7.5 for the free atoms' tabulated potentials", "run_in": "PBEsol-1/2", "in_general": "Ferreira, Marques and Teles's method (2008) adds to PBEsol the change in an atom's potential on losing half an electron, cut off to give the widest gap. It is self-consistent, without spin–orbit coupling. Against Tran and Blaha's measured gaps (2017), ours average 0.3 eV too wide for 32 semiconductors (at worst 1.0), and too narrow for five wide-gap oxides (0.5), seven wide-gap halides (1.0), and copper(I) oxide and halides (0.9). Quantum ESPRESSO's atomic code gives that change in the potential, and VASP the levels. Our own scripts trim the change, add it to the PAW data, choose the shells and radii, and find the band edges.", "caveats": ["Its base functional and its rule for d shells were kept here partly because the alternatives overshot measured gaps further, and this crystal may have been among those compared."]}, "structure": {"cell": {"a": 8.551, "b": 3.784, "c": 9.137, "beta": 101.72}, "sites": [["Na", "2e", -0.0015, 0.25, 0.1585], ["Na", "2e", 0.1811, 0.25, 0.5854], ["Ti", "2e", 0.5313, 0.25, 0.2802], ["Ti", "2e", 0.6473, 0.25, 0.985], ["Ti", "2e", 0.7496, 0.25, 0.6763], ["O", "2e", 0.3034, 0.25, 0.3171], ["O", "2e", 0.415, 0.25, 0.0436], ["O", "2e", 0.5153, 0.25, 0.7535], ["O", "2e", 0.6497, 0.25, 0.4626], ["O", "2e", 0.7189, 0.25, 0.1876], ["O", "2e", 0.8255, 0.25, 0.9087], ["O", "2e", 0.9445, 0.25, 0.6532]], "relaxed_in": "r²SCAN", "starting_structure": "a measured one from the Crystallography Open Database"}, "values": {"band_gap_in_PBEsol-1/2_in_eV": 4.39, "excess_of_the_least_direct_gap_over_the_band_gap_in_PBEsol-1/2_in_eV": 0}, "notes_on_the_results": {"notes": ["Band gap in PBEsol-1/2, by VASP, on the structure that r²SCAN gave: 4.39 eV, direct, at Γ.", "In plain PBEsol, the valence top's projection on the atoms' orbitals is 95% O p. Half an electron was taken from O 2p.", "The radius was scanned on a coarser k-mesh, where plain PBEsol gives a gap of 3.14 eV. With O 2p's potential cut off at 1.24, 1.45 and 1.70 Å, the gap is 4.21, 4.39 and 4.24 eV, so 1.46 Å was taken, at the peak of a curve through those.", "With the correction, the projection is 92% O p at the valence top, and 94% Ti d at the conduction bottom.", "Band gap in r²SCAN itself, by our DFT code in the ground state: 3.57 eV, indirect, from Γ to the zone-boundary point k = (0, 0, 0.5). Here k is in the reciprocal axes of the conventional cell."]}, "run_times": {"this_calculation": ["VASP, PBEsol-1/2 ground state and band-edge search, with the coarser runs that choose the correction (24 atoms, 36 k-points): 20 min on 16 vCPUs (AMD EPYC)."]}}